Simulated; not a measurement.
{"formula": "C30H26Cu3N4O10", "space_group": "P-1", "property": "refractive index and optical absorption", "method": {"name": "r²SCAN+rVV10 by independent particles, moved to HSE06's gap, without excitons, local fields, phonons or spin–orbit coupling", "program": "dft", "known_error": "We have no test on magnets, and in our tests on 54 other crystals with direct gaps over 1.2 eV, it missed the refractive index measured below the gap by 3% on average."}, "notes": ["The onsets share the error of HSE06's gap. In our tests on nine magnetic oxides of copper, HSE06's gap was always wider than the measured one, by 1.4 eV on average.", "Coordinates of k are in the reciprocal axes of the conventional cell.", "The remaining notes are on the crystal's structure and ground state.", "r²SCAN binds monovalent Cu in oxides too weakly against divalent Cu and the metal, by about 0.1 eV for each Cu atom in our test against measurement. So it makes Cu₂O unstable against CuO and Cu, though the real one is stable.", "Without a U, the gap in r²SCAN+rVV10 of a compound with moments on an open d shell can be several times too narrow.", "r²SCAN+rVV10 can choose the wrong magnetic order, or give one to a crystal that really has none."], "caution": "Some of these results are doubtful; see the notes after them.", "values": {"refractive_index_at_long_wavelengths": 1.94, "electronic_permittivity": 3.75, "refractive_index_at_589_nm": 2.14, "refractive_index_at_589_nm_by_polarisation": {"at 45° from b": 1.63, "at 53° from c": 2.11, "at 28° from a": 2.57}, "birefringence_at_long_wavelengths": 0.622, "birefringence_at_589_nm": 0.94, "abbe_number": null, "onset_of_direct_absorption_at_1_per_μm_eV": 2.16, "onset_above_band_gap_eV": 0.1, "onset_of_direct_absorption_at_10_per_μm_eV": 2.86, "direct_absorption_at_589_nm_per_μm": 0, "efficiency_of_an_ideal_solar_cell_0.5_μm_thick_by_direct_absorption_percent": 16.2}, "structure": {"cell": {"a": 7.756, "b": 10.124, "c": 10.158, "alpha": 112.21, "beta": 94.37, "gamma": 106.36}, "sites": [["N", "2i", 0.155, 0.1543, 0.1969], ["N", "2i", 0.3031, 0.1283, 0.2542], ["H", "2i", 0.1066, 0.5517, 0.4133], ["H", "2i", 0.0596, 0.8355, 0.3142], ["H", "2i", 0.0715, 0.3195, 0.9176], ["H", "2i", 0.1425, 0.9982, 0.698], ["H", "2i", 0.1658, 0.3739, 0.6088], ["H", "2i", 0.2494, 0.3725, 0.3553], ["H", "2i", 0.2971, 0.3673, 0.8845], ["H", "2i", 0.2646, 0.2298, 0.4613], ["H", "2i", 0.3157, 0.1593, 0.9313], ["H", "2i", 0.2619, 0.3793, 0.0591], ["H", "2i", 0.2797, 0.7235, 0.1817], ["H", "2i", 0.4504, 0.5568, 0.7937], ["H", "2i", 0.4451, 0.2771, 0.6791], ["Cu", "1a", 0, 0, 0], ["Cu", "2i", 0.4024, 0.9902, 0.1224], ["C", "2i", 0.0127, 0.6688, 0.7658], ["C", "2i", 0.0142, 0.5251, 0.6703], ["C", "2i", 0.1394, 0.2872, 0.2641], ["C", "2i", 0.1667, 0.7648, 0.8781], ["C", "2i", 0.1683, 0.4853, 0.6817], ["C", "2i", 0.1777, 0.8293, 0.3727], ["C", "2i", 0.2081, 0.3142, 0.942], ["C", "2i", 0.2047, 0.8855, 0.5218], ["C", "2i", 0.3031, 0.7683, 0.2993], ["C", "2i", 0.3272, 0.7255, 0.8865], ["C", "2i", 0.3267, 0.5862, 0.7871], ["C", "2i", 0.3538, 0.181, 0.3954], ["C", "2i", 0.3611, 0.8857, 0.605], ["C", "2i", 0.455, 0.7662, 0.3762], ["C", "2i", 0.4874, 0.824, 0.5302], ["O", "2i", 0.0861, 0.9446, 0.5942], ["O", "2i", 0.1742, 0.8962, 0.9812], ["O", "2i", 0.1935, 0.1596, 0.8974], ["O", "2i", 0.3774, 0.9461, 0.7447], ["O", "2i", 0.4723, 0.8293, 0.989]], "relaxed_in": "r²SCAN+rVV10", "starting_structure": "a measured one from the Crystallography Open Database"}, "ground_state": {"method": "r²SCAN+rVV10", "program": "dft", "energy_above_hull_meV_per_atom": 274, "magnetic_order": "ferrimagnetic", "kind_of_order_is_decided_in_this_method": false}, "notes_on_the_results": {"notes": ["Every transition is moved up by 1.28 eV, which makes the least direct gap 2.14 eV, as in HSE06. The band gap in HSE06 is 2.07 eV, and without a phonon or the flip of a spin nothing is absorbed between the two.", "The transition across r²SCAN+rVV10's least direct gap, at the zone-boundary point k = (0.5, 0, −0.5), is forbidden or nearly so: its Kane energy 2|p|²/m is under 0.01 eV. The first transition at that point whose mean Kane energy is 1 eV or more lies 1.80 eV higher.", "Some polarisation reaches 1 per μm at 2.15 eV, and at 3.10 eV all of them do, a spread of 0.95 eV. The first polarisation lies at 25° from a and the last at 31° from c, 84° apart. In between, the strongest absorption falls back to 0.59 per μm, at 2.32 eV.", "Up to 9 eV, the mean ε₂, smoothed by 0.1 eV, has peaks of 2.8 at 3.3 eV, 4.2 at 4.0 eV and 3.1 at 5.7 eV.", "The mean index rises by 0.0916 from 656 to 486 nm, for an Abbe number of 12.5, which doesn't count, since the crystal absorbs at or near those wavelengths.", "Sunlight (AM1.5G) offers 13.2 mA/cm² above the band gap of 2.07 eV, of which a film 500 nm thick on a mirror, with no reflection at its front, absorbs 10.0 by direct transitions. With only the radiative loss of a perfect absorber with that gap, a film's efficiency would be 16.2%. That is as uncertain as the absorption near the edge.", "The shift exceeds the gap that it corrects, so the strength of the absorption near the edge is uncertain. Where that absorption is strong, the index is uncertain too, even at long wavelengths. In a magnet one shift for all transitions is crude, and those within an ion's own shell, which colour many such crystals, are missing. Local fields would lower the index and the absorption most for light polarised perpendicular to its chains.", "The remaining notes are on the crystal's structure and ground state.", "Its volume ends 6% smaller than in the measured structure from which it began. The calculation leaves out thermal and zero-point expansion.", "The magnetic order is undecided, since the lowest states are too close to rank with confidence."]}, "run_times": {"this_property": ["HSE06 single point with band energies (73 atoms, 12 k-points, bands at 7 k-points, spin-polarised): 86 s on 32 vCPUs (AMD EPYC).", "r²SCAN+rVV10 single point with independent-particle optics (73 atoms, 96 k-points, 48-point k-mesh for the optics, 313 bands, k·p interpolation between the k-points, spin-polarised): 3.6 min on 16 vCPUs (AMD EPYC).", "r²SCAN+rVV10 single point with independent-particle optics (73 atoms, 96 k-points, 1 k-point for the optics, 87 empty bands, spin-polarised): 4.5 min on 16 vCPUs (AMD EPYC).", "Together these used 2.9 vCPU-hours."]}}